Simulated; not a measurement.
{"material": "amorphous La₀.₇Lu₀.₃O₁.₀₉N₀.₂₇ on 4H-SiC", "family": "amorphous insulators on GaN and silicon carbide", "design": {"channel": "4H-SiC", "host": "La", "guest": "Lu", "share": 0.3, "nitrogen": 0.2}, "what": "one periodic stack of partly crystallised La₀.₇Lu₀.₃O₁.₀₉N₀.₂₇ and 4H-SiC(0001), with two interfaces", "formula": "La25Lu11C120H24N12O48Si120", "method": "Quenched from the melt with the learned potential PET-MAD, and partly relaxed in r²SCAN with the channel's inner planes held. The barriers use this stack's line-up, HSE06 edges for the channel, and dielectric-dependent PBE0 edges for the vibrating glass. The channel is two mirrored halves, whose backs are capped with hydrogen and face each other across a gap.", "check_against_measurements": {"summary": "Barriers for holes were compared with 18 photoemission values from three groups, mostly of simple oxides on GaN. A change of insulator within one group's values was 0.63 eV off, against 1.03 eV for predicting no change, but among the metal oxides alone it was hardly better than predicting no change. Barriers for electrons failed the same check (1.6 eV off, no better than no change), and oxynitrides, the interface's own dipole and the other properties are unchecked.", "properties": {"barrier for holes": {"bar": "missed, with an error in a change of 0.63 eV, where 0.5 was allowed and predicting no change gives 1.03", "least_change_taken_as_resolved": "0.65 eV"}}, "failed": {"barrier for electrons": "an error in a change of 1.63 eV, against a bar of 0.50 and 1.60 for predicting no change"}}, "known_limit": "Against 12 measured cases on GaN and SiC, ten of this method's conduction edges were within about 0.8 eV, as often high as low. MgO's was about 3 eV too low, and that of an oxide of Al and Ti 1.5 eV too high. So a change in the barrier for electrons between insulators was no better than predicting none.", "caveats": ["By our own rule, a cell is partly crystallised if its cations' strongest Bragg peak is over half a perfect crystal's. Glassy ones have 0.15 to 0.4 of it, and some lie between.", "The hybrid's gaps of these glasses can miss those of real films by about 2 eV either way. Silica's is 9.9 eV against a measured 8.9 (Afanas'ev and Stesmans, 2000), and MgO's barriers on GaN are 2.3 eV for holes and 0.1 for electrons, against a measured 1.2 and 2.8 (Supardan and colleagues, 2019)."], "caution": "Some of these results are doubtful; see the notes after them.", "quench_ps": 13.8, "partly_crystallised": true, "strongest_bragg_peak_of_the_cations": 0.594, "barriers_ev": {"electrons": -0.647, "holes": 1.008}, "r2scan_gap_at_one_k_point_ev": 0.933, "largest_force_left_ev_angstrom": 0.269, "structure_from_learned_potential": {"lattice_angstrom": [[9.228, 5.328, 0.0], [-9.228, 5.328, 0.0], [0.0, 0.0, 46.158]], "sites_fractional": [["Si", 0.9995, 0.5083, 0.5933], ["Si", 0.1819, 0.8362, 0.5929], ["Si", 0.0028, 0.9951, 0.5965], ["Si", 0.1689, 0.3288, 0.5938], ["Si", 0.3288, 0.6572, 0.5937], ["Si", 0.3361, 0.164, 0.5943], ["Si", 0.4984, 0.4971, 0.5934], ["Si", 0.6636, 0.8312, 0.5975], ["Si", 0.5059, 0.006, 0.5936], ["Si", 0.6687, 0.3389, 0.5916], ["Si", 0.829, 0.6639, 0.5933], ["Si", 0.8364, 0.1727, 0.5944], ["C", 0.1694, 0.6661, 0.5791], ["C", 0.3402, 0.0035, 0.5791], ["C", 0.1664, 0.1613, 0.5808], ["C", 0.333, 0.4955, 0.5795], ["C", 0.4984, 0.8317, 0.5818], ["C", 0.4987, 0.3326, 0.5794], ["C", 0.6644, 0.6672, 0.5806], ["C", 0.8345, 0.9999, 0.5828], ["C", 0.671, 0.1703, 0.5796], ["C", 0.8342, 0.5032, 0.5785], ["C", 0.0042, 0.8304, 0.5817], ["C", 0.0037, 0.338, 0.5812], ["Si", 0.1671, 0.6665, 0.5388], ["Si", 0.3346, 0.0008, 0.5388], ["Si", 0.1662, 0.1653, 0.5397], ["Si", 0.3332, 0.4991, 0.539], ["Si", 0.4999, 0.8329, 0.5401], ["Si", 0.4992, 0.3331, 0.539], ["Si", 0.666, 0.6671, 0.5396], ["Si", 0.8334, 0.9997, 0.5405], ["Si", 0.6674, 0.167, 0.539], ["Si", 0.8337, 0.5009, 0.5385], ["Si", 0.0008, 0.8331, 0.5399], ["Si", 0.0006, 0.3342, 0.5397], ["C", 0.1667, 0.5, 0.5256], ["C", 0.3333, 0.8333, 0.5256], ["C", 0.1667, 1.0, 0.5256], ["C", 0.3333, 0.3333, 0.5256], ["C", 0.5, 0.6667, 0.5256], ["C", 0.5, 0.1667, 0.5256], ["C", 0.6667, 0.5, 0.5256], ["C", 0.8333, 0.8333, 0.5256], ["C", 0.6667, 1.0, 0.5256], ["C", 0.8333, 0.3333, 0.5256], ["C", 0.0, 0.6667, 0.5256], ["C", 0.0, 0.1667, 0.5256], ["Si", 0.1667, 0.5, 0.4846], ["Si", 0.3333, 0.8333, 0.4846], ["Si", 0.1667, 1.0, 0.4846], ["Si", 0.3333, 0.3333, 0.4846], ["Si", 0.5, 0.6667, 0.4846], ["Si", 0.5, 0.1667, 0.4846], ["Si", 0.6667, 0.5, 0.4846], ["Si", 0.8333, 0.8333, 0.4846], ["Si", 0.6667, 1.0, 0.4846], ["Si", 0.8333, 0.3333, 0.4846], ["Si", 0.0, 0.6667, 0.4846], ["Si", 0.0, 0.1667, 0.4846], ["C", 0.1667, 0.6667, 0.4709], ["C", 0.3333, 0.0, 0.4709], ["C", 0.1667, 0.1667, 0.4709], ["C", 0.3333, 0.5, 0.4709], ["C", 0.5, 0.8333, 0.4709], ["C", 0.5, 0.3333, 0.4709], ["C", 0.6667, 0.6667, 0.4709], ["C", 0.8333, 0.0, 0.4709], ["C", 0.6667, 0.1667, 0.4709], ["C", 0.8333, 0.5, 0.4709], ["C", 0.0, 0.8333, 0.4709], ["C", 0.0, 0.3333, 0.4709], ["Si", 0.1667, 0.6667, 0.43], ["Si", 0.3333, 0.0, 0.43], ["Si", 0.1667, 0.1667, 0.43], ["Si", 0.3333, 0.5, 0.43], ["Si", 0.5, 0.8333, 0.43], ["Si", 0.5, 0.3333, 0.43], ["Si", 0.6667, 0.6667, 0.43], ["Si", 0.8333, 0.0, 0.43], ["Si", 0.6667, 0.1667, 0.43], ["Si", 0.8333, 0.5, 0.43], ["Si", 0.0, 0.8333, 0.43], ["Si", 0.0, 0.3333, 0.43], ["C", 1.0, 0.5, 0.4165], ["C", 0.1667, 0.8333, 0.4165], ["C", 0.0, 0.0, 0.4165], ["C", 0.1667, 0.3333, 0.4165], ["C", 0.3333, 0.6667, 0.4165], ["C", 0.3333, 0.1667, 0.4165], ["C", 0.5, 0.5, 0.4165], ["C", 0.6667, 0.8333, 0.4165], ["C", 0.5, 1.0, 0.4165], ["C", 0.6667, 0.3333, 0.4165], ["C", 0.8333, 0.6667, 0.4165], ["C", 0.8333, 0.1667, 0.4165], ["Si", 1.0, 0.5, 0.3755], ["Si", 0.1667, 0.8333, 0.3755], ["Si", 0.0, 0.0, 0.3755], ["Si", 0.1667, 0.3333, 0.3755], ["Si", 0.3333, 0.6667, 0.3755], ["Si", 0.3333, 0.1667, 0.3755], ["Si", 0.5, 0.5, 0.3755], ["Si", 0.6667, 0.8333, 0.3755], ["Si", 0.5, 1.0, 0.3755], ["Si", 0.6667, 0.3333, 0.3755], ["Si", 0.8333, 0.6667, 0.3755], ["Si", 0.8333, 0.1667, 0.3755], ["C", 0.1667, 0.6667, 0.3618], ["C", 0.3333, 0.0, 0.3618], ["C", 0.1667, 0.1667, 0.3618], ["C", 0.3333, 0.5, 0.3618], ["C", 0.5, 0.8333, 0.3618], ["C", 0.5, 0.3333, 0.3618], ["C", 0.6667, 0.6667, 0.3618], ["C", 0.8333, 0.0, 0.3618], ["C", 0.6667, 0.1667, 0.3618], ["C", 0.8333, 0.5, 0.3618], ["C", 0.0, 0.8333, 0.3618], ["C", 0.0, 0.3333, 0.3618], ["H", 0.1667, 0.6667, 0.3387], ["H", 0.3333, 0.0, 0.3387], ["H", 0.1667, 0.1667, 0.3387], ["H", 0.3333, 0.5, 0.3387], ["H", 0.5, 0.8333, 0.3387], ["H", 0.5, 0.3333, 0.3387], ["H", 0.6667, 0.6667, 0.3387], ["H", 0.8333, 0.0, 0.3387], ["H", 0.6667, 0.1667, 0.3387], ["H", 0.8333, 0.5, 0.3387], ["H", 0.0, 0.8333, 0.3387], ["H", 0.0, 0.3333, 0.3387], ["Si", 0.0012, 0.5011, 0.9978], ["Si", 0.17, 0.8368, 0.0002], ["Si", 0.9976, 0.9959, 0.0123], ["Si", 0.1589, 0.3299, 0.9987], ["Si", 0.3353, 0.6702, 0.9993], ["Si", 0.3253, 0.162, 0.001], ["Si", 0.4952, 0.4981, 0.9999], ["Si", 0.6687, 0.8324, 0.9969], ["Si", 0.5002, 0.0056, 0.9997], ["Si", 0.6645, 0.3351, 0.9968], ["Si", 0.8353, 0.6664, 0.0], ["Si", 0.8325, 0.1657, 0.0006], ["C", 0.1674, 0.6682, 0.013], ["C", 0.3329, 0.0009, 0.0145], ["C", 0.1635, 0.1668, 0.0155], ["C", 0.3288, 0.4986, 0.013], ["C", 0.5034, 0.8367, 0.0126], ["C", 0.4957, 0.3309, 0.0128], ["C", 0.6663, 0.6657, 0.0128], ["C", 0.8307, 0.9982, 0.0144], ["C", 0.6674, 0.1696, 0.0132], ["C", 0.8331, 0.4997, 0.0127], ["C", 0.0007, 0.8299, 0.0152], ["C", 0.9975, 0.3335, 0.0137], ["Si", 0.167, 0.6667, 0.054], ["Si", 0.3339, 1.0, 0.0548], ["Si", 0.1674, 0.1683, 0.0561], ["Si", 0.3322, 0.5, 0.054], ["Si", 0.5006, 0.8337, 0.0537], ["Si", 0.5001, 0.333, 0.0539], ["Si", 0.6659, 0.6661, 0.0539], ["Si", 0.8313, 0.9997, 0.0557], ["Si", 0.667, 0.1681, 0.054], ["Si", 0.8328, 0.4991, 0.0537], ["Si", 0.0002, 0.8313, 0.0561], ["Si", 0.9997, 0.3343, 0.0542], ["C", 0.1667, 0.5, 0.0681], ["C", 0.3333, 0.8333, 0.0681], ["C", 0.1667, 1.0, 0.0681], ["C", 0.3333, 0.3333, 0.0681], ["C", 0.5, 0.6667, 0.0681], ["C", 0.5, 0.1667, 0.0681], ["C", 0.6667, 0.5, 0.0681], ["C", 0.8333, 0.8333, 0.0681], ["C", 0.6667, 1.0, 0.0681], ["C", 0.8333, 0.3333, 0.0681], ["C", 0.0, 0.6667, 0.0681], ["C", 0.0, 0.1667, 0.0681], ["Si", 0.1667, 0.5, 0.1091], ["Si", 0.3333, 0.8333, 0.1091], ["Si", 0.1667, 1.0, 0.1091], ["Si", 0.3333, 0.3333, 0.1091], ["Si", 0.5, 0.6667, 0.1091], ["Si", 0.5, 0.1667, 0.1091], ["Si", 0.6667, 0.5, 0.1091], ["Si", 0.8333, 0.8333, 0.1091], ["Si", 0.6667, 1.0, 0.1091], ["Si", 0.8333, 0.3333, 0.1091], ["Si", 0.0, 0.6667, 0.1091], ["Si", 0.0, 0.1667, 0.1091], ["C", 0.1667, 0.6667, 0.1228], ["C", 0.3333, 0.0, 0.1228], ["C", 0.1667, 0.1667, 0.1228], ["C", 0.3333, 0.5, 0.1228], ["C", 0.5, 0.8333, 0.1228], ["C", 0.5, 0.3333, 0.1228], ["C", 0.6667, 0.6667, 0.1228], ["C", 0.8333, 0.0, 0.1228], ["C", 0.6667, 0.1667, 0.1228], ["C", 0.8333, 0.5, 0.1228], ["C", 0.0, 0.8333, 0.1228], ["C", 0.0, 0.3333, 0.1228], ["Si", 0.1667, 0.6667, 0.1637], ["Si", 0.3333, 0.0, 0.1637], ["Si", 0.1667, 0.1667, 0.1637], ["Si", 0.3333, 0.5, 0.1637], ["Si", 0.5, 0.8333, 0.1637], ["Si", 0.5, 0.3333, 0.1637], ["Si", 0.6667, 0.6667, 0.1637], ["Si", 0.8333, 0.0, 0.1637], ["Si", 0.6667, 0.1667, 0.1637], ["Si", 0.8333, 0.5, 0.1637], ["Si", 0.0, 0.8333, 0.1637], ["Si", 0.0, 0.3333, 0.1637], ["C", 1.0, 0.5, 0.1772], ["C", 0.1667, 0.8333, 0.1772], ["C", 0.0, 0.0, 0.1772], ["C", 0.1667, 0.3333, 0.1772], ["C", 0.3333, 0.6667, 0.1772], ["C", 0.3333, 0.1667, 0.1772], ["C", 0.5, 0.5, 0.1772], ["C", 0.6667, 0.8333, 0.1772], ["C", 0.5, 1.0, 0.1772], ["C", 0.6667, 0.3333, 0.1772], ["C", 0.8333, 0.6667, 0.1772], ["C", 0.8333, 0.1667, 0.1772], ["Si", 1.0, 0.5, 0.2182], ["Si", 0.1667, 0.8333, 0.2182], ["Si", 0.0, 0.0, 0.2182], ["Si", 0.1667, 0.3333, 0.2182], ["Si", 0.3333, 0.6667, 0.2182], ["Si", 0.3333, 0.1667, 0.2182], ["Si", 0.5, 0.5, 0.2182], ["Si", 0.6667, 0.8333, 0.2182], ["Si", 0.5, 1.0, 0.2182], ["Si", 0.6667, 0.3333, 0.2182], ["Si", 0.8333, 0.6667, 0.2182], ["Si", 0.8333, 0.1667, 0.2182], ["C", 0.1667, 0.6667, 0.2319], ["C", 0.3333, 0.0, 0.2319], ["C", 0.1667, 0.1667, 0.2319], ["C", 0.3333, 0.5, 0.2319], ["C", 0.5, 0.8333, 0.2319], ["C", 0.5, 0.3333, 0.2319], ["C", 0.6667, 0.6667, 0.2319], ["C", 0.8333, 0.0, 0.2319], ["C", 0.6667, 0.1667, 0.2319], ["C", 0.8333, 0.5, 0.2319], ["C", 0.0, 0.8333, 0.2319], ["C", 0.0, 0.3333, 0.2319], ["H", 0.1667, 0.6667, 0.255], ["H", 0.3333, 0.0, 0.255], ["H", 0.1667, 0.1667, 0.255], ["H", 0.3333, 0.5, 0.255], ["H", 0.5, 0.8333, 0.255], ["H", 0.5, 0.3333, 0.255], ["H", 0.6667, 0.6667, 0.255], ["H", 0.8333, 0.0, 0.255], ["H", 0.6667, 0.1667, 0.255], ["H", 0.8333, 0.5, 0.255], ["H", 0.0, 0.8333, 0.255], ["H", 0.0, 0.3333, 0.255], ["La", 0.5113, 0.8655, 0.933], ["O", 0.0177, 0.2065, 0.7472], ["O", 0.7221, 0.7716, 0.7473], ["O", 0.5122, 0.3465, 0.8493], ["La", 0.6854, 0.5324, 0.7222], ["O", 0.3445, 0.6796, 0.9638], ["La", 0.023, 0.0637, 0.9498], ["O", 0.2395, 0.161, 0.8192], ["O", 0.8355, 0.1476, 0.9653], ["La", 0.3042, 0.4233, 0.7311], ["N", 0.5575, 0.9833, 0.8586], ["O", 0.3416, 0.1597, 0.6296], ["O", 0.8768, 0.3152, 0.6868], ["O", 0.6745, 0.3593, 0.6261], ["N", 0.0582, 0.2332, 0.8553], ["O", 0.9019, 0.6834, 0.8248], ["Lu", 0.5391, 0.5098, 0.8798], ["La", 0.6499, 0.2253, 0.6616], ["O", 0.7799, 0.6194, 0.8996], ["La", 0.8973, 0.4912, 0.7978], ["O", 0.3322, 0.6624, 0.7448], ["O", 0.1356, 0.698, 0.7817], ["O", 0.3044, 0.4242, 0.7846], ["O", 0.1717, 0.6752, 0.684], ["La", 0.9672, 0.9622, 0.7371], ["O", 0.5114, 0.6203, 0.6996], ["O", 0.2008, 0.3095, 0.6895], ["O", 0.3967, 0.0774, 0.7855], ["La", 0.4501, 0.322, 0.8004], ["Lu", 0.4535, 0.2131, 0.9368], ["Lu", 0.6475, 0.6459, 0.658], ["N", 0.3951, 0.3444, 0.9085], ["O", 0.4902, 0.5007, 0.9645], ["O", 0.7105, 0.2637, 0.8178], ["N", 0.8555, 0.4746, 0.7467], ["O", 0.3748, 0.5309, 0.8572], ["La", 0.0431, 0.6852, 0.9319], ["La", 0.423, 0.8252, 0.658], ["O", 0.8399, 0.1904, 0.6302], ["La", 0.6303, 0.23, 0.8682], ["O", 0.3106, 0.6299, 0.6289], ["La", 0.8388, 0.0231, 0.6604], ["La", 0.7531, 0.7648, 0.7997], ["O", 0.4899, 0.4901, 0.6295], ["O", 0.1439, 0.9097, 0.8589], ["Lu", 0.9059, 0.7796, 0.8675], ["Lu", 0.5614, 0.8105, 0.7271], ["O", 0.9895, 0.9921, 0.9017], ["La", 0.11, 0.676, 0.7319], ["La", 0.0726, 0.2211, 0.8012], ["N", 0.1407, 0.2986, 0.9627], ["La", 0.0936, 0.4395, 0.6597], ["N", 0.6376, 0.9784, 0.6932], ["La", 0.1422, 0.4868, 0.8603], ["La", 0.1491, 0.9044, 0.805], ["La", 0.234, 0.1711, 0.871], ["Lu", 0.3181, 0.8799, 0.8724], ["La", 0.0221, 0.7576, 0.6553], ["O", 0.8577, 0.6875, 0.965], ["O", 0.4927, 0.0179, 0.9648], ["O", 0.597, 0.0374, 0.7521], ["O", 0.1763, 0.3204, 0.6292], ["N", 0.6882, 0.8421, 0.9603], ["O", 0.2893, 0.7287, 0.8369], ["O", 0.8319, 0.2722, 0.8966], ["N", 0.7454, 0.8232, 0.8508], ["N", 0.0049, 0.5014, 0.9608], ["La", 0.2942, 0.4781, 0.9323], ["O", 0.9967, 0.5342, 0.6284], ["O", 0.5263, 0.7757, 0.803], ["Lu", 0.2905, 0.6263, 0.7927], ["O", 0.2356, 0.6962, 0.9006], ["O", 0.8132, 0.6579, 0.6289], ["O", 0.4193, 0.0709, 0.9006], ["O", 0.0017, 0.9789, 0.6322], ["Lu", 0.6743, 0.6497, 0.9395], ["Lu", 0.5152, 0.7625, 0.8494], ["N", 0.9729, 0.9564, 0.7858], ["O", 0.5406, 0.3521, 0.6859], ["O", 0.1719, 0.9282, 0.7346], ["O", 0.5205, 0.0239, 0.629], ["N", 0.6602, 0.3339, 0.9599], ["O", 0.8367, 0.7277, 0.6904], ["O", 0.2179, 0.8434, 0.6276], ["O", 0.5312, 0.6758, 0.909], ["La", 0.5723, 0.0269, 0.8019], ["O", 0.2863, 0.1413, 0.9666], ["Lu", 0.832, 0.3113, 0.9415], ["Lu", 0.3479, 0.313, 0.6568], ["La", 0.8245, 0.2313, 0.7312], ["O", 0.463, 0.3307, 0.7474], ["O", 0.0821, 0.4503, 0.8119], ["La", 0.8442, 0.0652, 0.8746], ["La", 0.4165, 0.0988, 0.736], ["O", 0.1615, 0.8477, 0.9654], ["N", 0.6537, 0.8256, 0.6353]]}, "structure_after_r2scan": {"lattice_angstrom": [[9.228, 5.328, 0.0], [-9.228, 5.328, 0.0], [0.0, 0.0, 46.158]], "sites_fractional": [["Si", 0.9981, 0.5068, 0.5932], ["Si", 0.1798, 0.8356, 0.5924], ["Si", 0.0013, 0.9951, 0.5958], ["Si", 0.1675, 0.3278, 0.594], ["Si", 0.3267, 0.6559, 0.5935], ["Si", 0.3334, 0.1626, 0.5936], ["Si", 0.4964, 0.4947, 0.5938], ["Si", 0.6624, 0.8323, 0.5964], ["Si", 0.5035, 0.0052, 0.5929], ["Si", 0.6668, 0.3369, 0.5921], ["Si", 0.8275, 0.6626, 0.5928], ["Si", 0.8353, 0.1714, 0.5943], ["C", 0.1676, 0.6652, 0.579], ["C", 0.338, 0.0026, 0.5787], ["C", 0.1648, 0.1613, 0.5805], ["C", 0.3321, 0.4945, 0.5798], ["C", 0.4962, 0.8309, 0.5815], ["C", 0.4976, 0.3315, 0.5796], ["C", 0.6624, 0.6659, 0.5807], ["C", 0.8335, 0.9997, 0.5823], ["C", 0.67, 0.1696, 0.5796], ["C", 0.8322, 0.5013, 0.5787], ["C", 0.0025, 0.8298, 0.5815], ["C", 0.0027, 0.3371, 0.5814], ["Si", 0.1668, 0.6663, 0.5388], ["Si", 0.3343, 0.0007, 0.5386], ["Si", 0.1659, 0.1654, 0.5396], ["Si", 0.3331, 0.4988, 0.5391], ["Si", 0.4992, 0.8326, 0.5399], ["Si", 0.4991, 0.333, 0.5391], ["Si", 0.6654, 0.6665, 0.5395], ["Si", 0.8333, 0.9997, 0.5403], ["Si", 0.6673, 0.1671, 0.5391], ["Si", 0.8333, 0.5003, 0.5386], ["Si", 0.0006, 0.8328, 0.5398], ["Si", 0.0006, 0.3341, 0.5397], ["C", 0.1667, 0.5, 0.5256], ["C", 0.3333, 0.8333, 0.5256], ["C", 0.1667, 1.0, 0.5256], ["C", 0.3333, 0.3333, 0.5256], ["C", 0.5, 0.6667, 0.5256], ["C", 0.5, 0.1667, 0.5256], ["C", 0.6667, 0.5, 0.5256], ["C", 0.8333, 0.8333, 0.5256], ["C", 0.6667, 1.0, 0.5256], ["C", 0.8333, 0.3333, 0.5256], ["C", 0.0, 0.6667, 0.5256], ["C", 0.0, 0.1667, 0.5256], ["Si", 0.1667, 0.5, 0.4846], ["Si", 0.3333, 0.8333, 0.4846], ["Si", 0.1667, 1.0, 0.4846], ["Si", 0.3333, 0.3333, 0.4846], ["Si", 0.5, 0.6667, 0.4846], ["Si", 0.5, 0.1667, 0.4846], ["Si", 0.6667, 0.5, 0.4846], ["Si", 0.8333, 0.8333, 0.4846], ["Si", 0.6667, 1.0, 0.4846], ["Si", 0.8333, 0.3333, 0.4846], ["Si", 0.0, 0.6667, 0.4846], ["Si", 0.0, 0.1667, 0.4846], ["C", 0.1667, 0.6667, 0.4709], ["C", 0.3333, 0.0, 0.4709], ["C", 0.1667, 0.1667, 0.4709], ["C", 0.3333, 0.5, 0.4709], ["C", 0.5, 0.8333, 0.4709], ["C", 0.5, 0.3333, 0.4709], ["C", 0.6667, 0.6667, 0.4709], ["C", 0.8333, 0.0, 0.4709], ["C", 0.6667, 0.1667, 0.4709], ["C", 0.8333, 0.5, 0.4709], ["C", 0.0, 0.8333, 0.4709], ["C", 0.0, 0.3333, 0.4709], ["Si", 0.1667, 0.6667, 0.43], ["Si", 0.3333, 0.0, 0.43], ["Si", 0.1667, 0.1667, 0.43], ["Si", 0.3333, 0.5, 0.43], ["Si", 0.5, 0.8333, 0.43], ["Si", 0.5, 0.3333, 0.43], ["Si", 0.6667, 0.6667, 0.43], ["Si", 0.8333, 0.0, 0.43], ["Si", 0.6667, 0.1667, 0.43], ["Si", 0.8333, 0.5, 0.43], ["Si", 0.0, 0.8333, 0.43], ["Si", 0.0, 0.3333, 0.43], ["C", 1.0, 0.5, 0.4165], ["C", 0.1667, 0.8333, 0.4165], ["C", 0.0, 0.0, 0.4165], ["C", 0.1667, 0.3333, 0.4165], ["C", 0.3333, 0.6667, 0.4165], ["C", 0.3333, 0.1667, 0.4165], ["C", 0.5, 0.5, 0.4165], ["C", 0.6667, 0.8333, 0.4165], ["C", 0.5, 1.0, 0.4165], ["C", 0.6667, 0.3333, 0.4165], ["C", 0.8333, 0.6667, 0.4165], ["C", 0.8333, 0.1667, 0.4165], ["Si", 1.0, 0.5, 0.3755], ["Si", 0.1667, 0.8333, 0.3755], ["Si", 0.0, 0.0, 0.3755], ["Si", 0.1667, 0.3333, 0.3755], ["Si", 0.3333, 0.6667, 0.3755], ["Si", 0.3333, 0.1667, 0.3755], ["Si", 0.5, 0.5, 0.3755], ["Si", 0.6667, 0.8333, 0.3755], ["Si", 0.5, 1.0, 0.3755], ["Si", 0.6667, 0.3333, 0.3755], ["Si", 0.8333, 0.6667, 0.3755], ["Si", 0.8333, 0.1667, 0.3755], ["C", 0.1667, 0.6667, 0.3618], ["C", 0.3333, 0.0, 0.3618], ["C", 0.1667, 0.1667, 0.3618], ["C", 0.3333, 0.5, 0.3618], ["C", 0.5, 0.8333, 0.3618], ["C", 0.5, 0.3333, 0.3618], ["C", 0.6667, 0.6667, 0.3618], ["C", 0.8333, 0.0, 0.3618], ["C", 0.6667, 0.1667, 0.3618], ["C", 0.8333, 0.5, 0.3618], ["C", 0.0, 0.8333, 0.3618], ["C", 0.0, 0.3333, 0.3618], ["H", 0.1667, 0.6667, 0.3387], ["H", 0.3333, 0.0, 0.3387], ["H", 0.1667, 0.1667, 0.3387], ["H", 0.3333, 0.5, 0.3387], ["H", 0.5, 0.8333, 0.3387], ["H", 0.5, 0.3333, 0.3387], ["H", 0.6667, 0.6667, 0.3387], ["H", 0.8333, 0.0, 0.3387], ["H", 0.6667, 0.1667, 0.3387], ["H", 0.8333, 0.5, 0.3387], ["H", 0.0, 0.8333, 0.3387], ["H", 0.0, 0.3333, 0.3387], ["Si", 0.0051, 0.5041, 0.998], ["Si", 0.1683, 0.839, 0.9997], ["Si", 0.9969, 0.997, 0.0129], ["Si", 0.1582, 0.3272, 0.9981], ["Si", 0.3369, 0.6734, 0.999], ["Si", 0.3306, 0.1634, 0.0009], ["Si", 0.497, 0.4974, 0.9999], ["Si", 0.6661, 0.8295, 0.9973], ["Si", 0.5002, 0.0056, 1.0], ["Si", 0.6686, 0.3367, 0.9971], ["Si", 0.8329, 0.6656, 0.9993], ["Si", 0.8311, 0.1627, 0.0], ["C", 0.1692, 0.6714, 0.0127], ["C", 0.3324, 0.0006, 0.0144], ["C", 0.1652, 0.1661, 0.0148], ["C", 0.3294, 0.499, 0.012], ["C", 0.5033, 0.837, 0.0128], ["C", 0.4984, 0.3317, 0.0129], ["C", 0.6655, 0.6644, 0.0129], ["C", 0.8298, 0.9968, 0.0143], ["C", 0.6683, 0.1696, 0.0133], ["C", 0.8358, 0.5018, 0.0126], ["C", 0.9984, 0.8304, 0.0147], ["C", 0.9975, 0.3324, 0.013], ["Si", 0.1676, 0.6676, 0.0538], ["Si", 0.3338, 0.9996, 0.0547], ["Si", 0.1677, 0.1682, 0.056], ["Si", 0.3319, 0.5, 0.0536], ["Si", 0.5006, 0.8336, 0.0538], ["Si", 0.5007, 0.3329, 0.054], ["Si", 0.6657, 0.6655, 0.0539], ["Si", 0.8307, 0.9992, 0.0558], ["Si", 0.6673, 0.1683, 0.054], ["Si", 0.8331, 0.4994, 0.0536], ["Si", 0.9997, 0.831, 0.056], ["Si", 0.9994, 0.3342, 0.0539], ["C", 0.1667, 0.5, 0.0681], ["C", 0.3333, 0.8333, 0.0681], ["C", 0.1667, 1.0, 0.0681], ["C", 0.3333, 0.3333, 0.0681], ["C", 0.5, 0.6667, 0.0681], ["C", 0.5, 0.1667, 0.0681], ["C", 0.6667, 0.5, 0.0681], ["C", 0.8333, 0.8333, 0.0681], ["C", 0.6667, 1.0, 0.0681], ["C", 0.8333, 0.3333, 0.0681], ["C", 0.0, 0.6667, 0.0681], ["C", 0.0, 0.1667, 0.0681], ["Si", 0.1667, 0.5, 0.1091], ["Si", 0.3333, 0.8333, 0.1091], ["Si", 0.1667, 1.0, 0.1091], ["Si", 0.3333, 0.3333, 0.1091], ["Si", 0.5, 0.6667, 0.1091], ["Si", 0.5, 0.1667, 0.1091], ["Si", 0.6667, 0.5, 0.1091], ["Si", 0.8333, 0.8333, 0.1091], ["Si", 0.6667, 1.0, 0.1091], ["Si", 0.8333, 0.3333, 0.1091], ["Si", 0.0, 0.6667, 0.1091], ["Si", 0.0, 0.1667, 0.1091], ["C", 0.1667, 0.6667, 0.1228], ["C", 0.3333, 0.0, 0.1228], ["C", 0.1667, 0.1667, 0.1228], ["C", 0.3333, 0.5, 0.1228], ["C", 0.5, 0.8333, 0.1228], ["C", 0.5, 0.3333, 0.1228], ["C", 0.6667, 0.6667, 0.1228], ["C", 0.8333, 0.0, 0.1228], ["C", 0.6667, 0.1667, 0.1228], ["C", 0.8333, 0.5, 0.1228], ["C", 0.0, 0.8333, 0.1228], ["C", 0.0, 0.3333, 0.1228], ["Si", 0.1667, 0.6667, 0.1637], ["Si", 0.3333, 0.0, 0.1637], ["Si", 0.1667, 0.1667, 0.1637], ["Si", 0.3333, 0.5, 0.1637], ["Si", 0.5, 0.8333, 0.1637], ["Si", 0.5, 0.3333, 0.1637], ["Si", 0.6667, 0.6667, 0.1637], ["Si", 0.8333, 0.0, 0.1637], ["Si", 0.6667, 0.1667, 0.1637], ["Si", 0.8333, 0.5, 0.1637], ["Si", 0.0, 0.8333, 0.1637], ["Si", 0.0, 0.3333, 0.1637], ["C", 1.0, 0.5, 0.1772], ["C", 0.1667, 0.8333, 0.1772], ["C", 0.0, 0.0, 0.1772], ["C", 0.1667, 0.3333, 0.1772], ["C", 0.3333, 0.6667, 0.1772], ["C", 0.3333, 0.1667, 0.1772], ["C", 0.5, 0.5, 0.1772], ["C", 0.6667, 0.8333, 0.1772], ["C", 0.5, 1.0, 0.1772], ["C", 0.6667, 0.3333, 0.1772], ["C", 0.8333, 0.6667, 0.1772], ["C", 0.8333, 0.1667, 0.1772], ["Si", 1.0, 0.5, 0.2182], ["Si", 0.1667, 0.8333, 0.2182], ["Si", 0.0, 0.0, 0.2182], ["Si", 0.1667, 0.3333, 0.2182], ["Si", 0.3333, 0.6667, 0.2182], ["Si", 0.3333, 0.1667, 0.2182], ["Si", 0.5, 0.5, 0.2182], ["Si", 0.6667, 0.8333, 0.2182], ["Si", 0.5, 1.0, 0.2182], ["Si", 0.6667, 0.3333, 0.2182], ["Si", 0.8333, 0.6667, 0.2182], ["Si", 0.8333, 0.1667, 0.2182], ["C", 0.1667, 0.6667, 0.2319], ["C", 0.3333, 0.0, 0.2319], ["C", 0.1667, 0.1667, 0.2319], ["C", 0.3333, 0.5, 0.2319], ["C", 0.5, 0.8333, 0.2319], ["C", 0.5, 0.3333, 0.2319], ["C", 0.6667, 0.6667, 0.2319], ["C", 0.8333, 0.0, 0.2319], ["C", 0.6667, 0.1667, 0.2319], ["C", 0.8333, 0.5, 0.2319], ["C", 0.0, 0.8333, 0.2319], ["C", 0.0, 0.3333, 0.2319], ["H", 0.1667, 0.6667, 0.255], ["H", 0.3333, 0.0, 0.255], ["H", 0.1667, 0.1667, 0.255], ["H", 0.3333, 0.5, 0.255], ["H", 0.5, 0.8333, 0.255], ["H", 0.5, 0.3333, 0.255], ["H", 0.6667, 0.6667, 0.255], ["H", 0.8333, 0.0, 0.255], ["H", 0.6667, 0.1667, 0.255], ["H", 0.8333, 0.5, 0.255], ["H", 0.0, 0.8333, 0.255], ["H", 0.0, 0.3333, 0.255], ["La", 0.5306, 0.8877, 0.9332], ["O", 0.0483, 0.2785, 0.7512], ["O", 0.7704, 0.8425, 0.7452], ["O", 0.5482, 0.3819, 0.8488], ["La", 0.7288, 0.6124, 0.7259], ["O", 0.3498, 0.6864, 0.9634], ["La", 0.0493, 0.0505, 0.9503], ["O", 0.2658, 0.2209, 0.8198], ["O", 0.8292, 0.14, 0.9648], ["La", 0.3302, 0.4723, 0.7308], ["N", 0.6029, 0.042, 0.865], ["O", 0.3338, 0.1554, 0.6288], ["O", 0.879, 0.3122, 0.6881], ["O", 0.6704, 0.3538, 0.6268], ["N", 0.1141, 0.3022, 0.8621], ["O", 0.9258, 0.7361, 0.8244], ["Lu", 0.5818, 0.5624, 0.8751], ["La", 0.6483, 0.2144, 0.6618], ["O", 0.81, 0.6632, 0.8965], ["La", 0.9495, 0.5563, 0.8007], ["O", 0.3682, 0.7174, 0.7458], ["O", 0.1864, 0.7608, 0.7843], ["O", 0.3234, 0.4735, 0.7836], ["O", 0.1722, 0.6784, 0.6857], ["La", 0.017, 0.048, 0.7364], ["O", 0.5374, 0.648, 0.7022], ["O", 0.2094, 0.3224, 0.6924], ["O", 0.4406, 0.1512, 0.7869], ["La", 0.4749, 0.3918, 0.8012], ["Lu", 0.4742, 0.2699, 0.9372], ["Lu", 0.6478, 0.6556, 0.6563], ["N", 0.4438, 0.424, 0.9078], ["O", 0.4948, 0.4927, 0.9641], ["O", 0.7887, 0.3068, 0.818], ["N", 0.9054, 0.5531, 0.7489], ["O", 0.4489, 0.5934, 0.8441], ["La", 0.0412, 0.6853, 0.9311], ["La", 0.4174, 0.8247, 0.6573], ["O", 0.8405, 0.1865, 0.6302], ["La", 0.6791, 0.2838, 0.8687], ["O", 0.307, 0.6269, 0.6287], ["La", 0.8387, 0.019, 0.6605], ["La", 0.7997, 0.8365, 0.7987], ["O", 0.4876, 0.4855, 0.6303], ["O", 0.1866, 0.9632, 0.8566], ["Lu", 0.9492, 0.8417, 0.867], ["Lu", 0.5872, 0.8616, 0.7284], ["O", 0.0304, 0.0268, 0.902], ["La", 0.1579, 0.743, 0.7335], ["La", 0.0945, 0.2774, 0.805], ["N", 0.1421, 0.2905, 0.9617], ["La", 0.0931, 0.4395, 0.6595], ["N", 0.618, 0.9803, 0.6898], ["La", 0.221, 0.5555, 0.8624], ["La", 0.1948, 0.9753, 0.8032], ["La", 0.2832, 0.2204, 0.8711], ["Lu", 0.3553, 0.9327, 0.8742], ["La", 0.0204, 0.7542, 0.6543], ["O", 0.8498, 0.6847, 0.9638], ["O", 0.4936, 0.0192, 0.9652], ["O", 0.6388, 0.0956, 0.7517], ["O", 0.1736, 0.318, 0.6297], ["N", 0.6762, 0.8292, 0.9606], ["O", 0.3526, 0.7985, 0.839], ["O", 0.8761, 0.3406, 0.899], ["N", 0.8178, 0.9207, 0.8483], ["N", 0.0198, 0.5102, 0.9609], ["La", 0.2851, 0.4842, 0.9352], ["O", 0.9955, 0.5318, 0.6284], ["O", 0.5782, 0.8472, 0.8018], ["Lu", 0.3411, 0.6859, 0.7952], ["O", 0.2581, 0.7424, 0.9013], ["O", 0.8106, 0.6569, 0.6285], ["O", 0.4403, 0.1389, 0.8991], ["O", 0.9984, 0.9796, 0.6316], ["Lu", 0.6702, 0.6518, 0.937], ["Lu", 0.5806, 0.836, 0.852], ["N", 0.0178, 0.0257, 0.7842], ["O", 0.4932, 0.2816, 0.6894], ["O", 0.2076, 0.9923, 0.7357], ["O", 0.5166, 0.0225, 0.6283], ["N", 0.6732, 0.3446, 0.9602], ["O", 0.8425, 0.7572, 0.6865], ["O", 0.2143, 0.843, 0.6272], ["O", 0.5781, 0.7434, 0.8989], ["La", 0.6078, 0.0867, 0.8013], ["O", 0.3032, 0.1522, 0.9658], ["Lu", 0.8445, 0.319, 0.9436], ["Lu", 0.3423, 0.3035, 0.6572], ["La", 0.862, 0.3066, 0.7348], ["O", 0.5117, 0.4118, 0.7484], ["O", 0.1332, 0.5183, 0.8166], ["La", 0.8975, 0.1319, 0.8794], ["La", 0.4544, 0.1683, 0.7341], ["O", 0.151, 0.8564, 0.9649], ["N", 0.6535, 0.8299, 0.6341]]}, "definitions": "The barrier for holes is the channel's valence edge less the insulator's, and that for electrons is the insulator's conduction edge less the channel's. By our own rule, the glass's valence edge passes over one filled level for every 20 anions, which in oxides usually puts it 0.2 to 0.7 eV under the highest, and with nitrogen can put it further. Its conduction edge passes over up to as many empty levels that are spread over fewer than ten atoms.", "notes_on_the_results": {"caveats": ["Half or more of this design's stacks partly crystallised, so its mean barriers aren't those of a wholly amorphous insulator."]}, "run_times": ["r²SCAN and HSE06 on the channel's crystal (8 atoms): 8 s on 16 vCPUs (Intel Xeon).", "melt, quench and vibrations of the glass with PET-MAD, 6 runs (95 atoms): 1,279 to 1,989 s each on 4 vCPUs (AMD EPYC).", "r²SCAN relaxation of the glass in the DFT code, 6 runs (95 atoms): 435 to 1,860 s each on 16 vCPUs (Intel Xeon).", "levels of the glass in the DFT code, once with HSE06 and twice with dielectric-dependent PBE0, 6 runs (95 atoms): 845 to 1,136 s each on 16 vCPUs (Intel Xeon).", "melt and quench of the insulator on the channel with PET-MAD, 10 runs (264 atoms): 1,135 to 1,459 s each on 16 vCPUs (AMD EPYC).", "r²SCAN relaxation of the stack in the DFT code, 10 runs (360 atoms): 376 to 1,543 s each on 16 vCPUs (Intel Xeon)."]}